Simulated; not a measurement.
{"formula": "HfCoNiZn", "space_group": "F-43m", "property": "optical response and colour of a metal", "method": {"name": "r²SCAN", "program": "dft", "known_error": "In our tests on 21 metals, its reflectance near 633 nm missed the measured one by 4 percentage points in the median, but by 19 to 28 in copper, TiN and AuAl₂, and in an earlier test by 38 in VN."}, "notes": ["The spectrum is that of independent particles, without local fields or spin–orbit coupling. The free electrons' damping isn't calculated, but taken as 0.1 eV. The transitions between bands are smeared by 0.1 eV, and their lifetimes, which would smooth peaks and dips, are left out.", "A reflectance is a flat surface's at normal incidence, and the colour is that of its mirror reflection in daylight. They and ε are means over polarisations. The film is free-standing and has that mean ε, and the sunlight is AM1.5G. The sphere is far smaller than the wavelength, and a value for a range is a mean over photon energy. The dip is the lowest clear local minimum from 390 to 750 nm, and its place is only rough.", "These are the figures of the magnetic order that is given, and can change much with that order. The plasma energy and colour can be far off if the moments are false. Its magnetic order, with its orbitals, has less symmetry than the structure, and so adds to any difference between polarisations. Domains, or warmth, would average that part out.", "The lowest plasmon is taken as the first energy at which ε₁ rises through zero with an ε₂ under 2, or under 5 if that zero is sharp. The strongest peak of energy loss can lie far higher. Over 8 eV ε₁ often grazes zero, so the plasmon can be many eV wide, and another zero could have counted. Its energy hasn't been tested against measurement.", "The remaining notes are on the crystal's structure and ground state.", "r²SCAN can give a metal moments that are too large, or that the real one lacks, and can choose the wrong order."], "values": {"unscreened_plasma_energy_of_free_electrons_eV": 3.88, "lowest_plasmon_eV": 14.93, "interband_onset_eV": null, "reflectance_percent": {"450 nm": 43, "550 nm": 55, "633 nm": 53, "650 nm": 53}, "permittivity_at_633_nm": {"ε1": 1.8, "ε2": 21}, "dip_in_reflectance": {"wavelength_nm": 390, "reflectance_percent": 36}, "interband_ε2": {"0.5 eV": 51, "0.75 eV": 33, "1 eV": 28, "1.25 eV": 30, "1.5 eV": 23, "2 eV": 21, "3 eV": 10, "5 eV": 12}, "colour_CIELAB": {"L*": 78, "a*": -4, "b*": 11, "C*": 11}, "sunlight_absorbed_by_an_opaque_piece_percent": 45, "daylight_through_a_10_nm_film_percent": 24, "width_of_hyperbolic_range_eV": null, "absorption_of_a_small_sphere_in_water_um2_per_um3": {"400 to 700 nm": 17, "700 to 1350 nm": 5.5}, "mean_interband_ε2_from_800_to_2500_nm": 31}, "structure": {"cell": {"a": 6.018}, "sites": [["Hf", "4a", 0, 0, 0], ["Co", "4c", 0.25, 0.25, 0.25], ["Ni", "4d", 0.75, 0.75, 0.75], ["Zn", "4b", 0.5, 0.5, 0.5]], "relaxed_in": "r²SCAN", "starting_structure": "a calculated one from the Open Quantum Materials Database"}, "ground_state": {"method": "r²SCAN", "program": "dft", "energy_above_hull_meV_per_atom": 0, "magnetic_order": "antiferromagnetic"}, "notes_on_the_results": {"notes": ["The free electrons' plasma energy is 3.88 eV (4.0 along a, 4.0 along b and 3.7 along c). The mean ε₁ first rises through zero at 0.99 eV, but with an ε₂ of 30 that is too damped to count as a plasmon. The lowest zero that is sharp, or has little loss, is the plasmon at 14.93 eV.", "Up to 8 eV, the mean ε₂ of the transitions between bands has a local peak of 14 at 4.5 eV. It is already over 1 at 0.3 eV, the lowest energy that is looked at, so no onset is given. A clear window, in which it stays under 1 just above the plasmon, is looked for only where the plasmon lies under 5 eV.", "At 633 nm, by axis, ε is −0.22 + 19i along a, −0.22 + 19i along b and 5.9 + 24i along c.", "Between 0.5 and 5 eV, a small sphere of it in water absorbs with its most prominent peak at 3.00 eV, where its cross-section for each volume is 25 μm² per μm³ and ε is 2.3 + 9.3i for the polarisation that absorbs most. By 5 eV that cross-section has risen further, to 45. The sphere's plasmon needs ε₁ near −3.5 and a small ε₂.", "From 1.22 eV to 2.14 eV, ε₁ is negative for one polarisation and positive for another, and that is the widest of several such stretches. But to count as hyperbolic it has to be larger in size than ε₂ in both, and no such range is 0.05 eV wide. Within that stretch it comes nearest at 1.43 eV, where ε is −1.8 + 26i along a and 1.8 + 23i along c.", "The order of its spins splits polarisations that the structure makes alike, so its contrast between polarisations and any hyperbolic range may owe something to that order, and aren't given as values."]}, "run_times": {"this_property": ["r²SCAN single point with independent-particle optics (8 atoms, 768 k-points, 384-point k-mesh for the optics, 140 bands, k·p interpolation between the k-points, spin-polarised): 4.2 min on 4 vCPUs (AMD EPYC)."]}}